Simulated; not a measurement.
{"formula": "NaCrO(PO4)", "space_group": "C2/c", "property": "band gap", "method": {"name": "HSE06, without phonons or spin–orbit coupling", "program": "dft", "known_error": "In our tests on 44 magnetic insulators of 3d metals, HSE06 missed the measured gap, mostly an edge of absorption, by 0.7 eV on average, and was usually too wide."}, "notes": ["The least direct gap is taken within one spin.", "HSE06's band edges were sought on its k-mesh, at points where the ground state's bands lie at or near their edges, and where its own levels pointed to a narrower gap. So a place that symmetry doesn't fix is usually taken from those bands, and is only rough.", "HSE06 can hold up moments and open a false gap in a compound that is really a metal, as many with one d electron or a mixed valence are.", "Coordinates of k are in the reciprocal axes of the conventional cell.", "The remaining notes are on the crystal's structure and ground state.", "r²SCAN+U can choose the wrong magnetic order, or give one to a crystal that really has none."], "caution": "The crystal's structure or ground state is in some doubt; see the notes after the results.", "structure": {"cell": {"a": 6.493, "b": 8.414, "c": 6.84, "beta": 114.57}, "sites": [["Na", "4e", 0, 0.33, 0.25], ["Cr", "4a", 0, 0, 0], ["P", "4e", 0, 0.6812, 0.25], ["O", "4e", 0, 0.0588, 0.25], ["O", "8f", 0.0995, 0.2153, 0.6231], ["O", "8f", 0.1836, 0.4291, 0.9067]], "relaxed_in": "r²SCAN+U (U = 1 eV on Cr)", "starting_structure": "a calculated one from the Alexandria database"}, "values": {"band_gap_eV": 1.36, "gap_type": "indirect", "valence_top_at": "zone-boundary point k = (0.5, 0.5, −0.5)", "conduction_bottom_at": "Γ", "least_direct_gap_eV": 1.6, "least_direct_gap_at": "near k = (0.48, 0.43, −0.46)", "sizes_of_the_largest_moments_within_atomic_spheres_μB": {"Cr": 1.74, "O": 0.2}}, "ground_state": {"method": "r²SCAN+U", "program": "dft", "energy_above_hull_meV_per_atom": 7, "band_gap_eV": 0.0, "magnetic_order": "ferromagnetic", "kind_of_order_is_decided_in_this_method": false}, "notes_on_the_results": {"notes": ["Both edges belong to the majority spin.", "The structure was relaxed as a metal's, since r²SCAN+U leaves it no gap.", "The remaining notes are on the crystal's structure and ground state.", "The magnetic order is undecided, since the lowest states are too close to rank with confidence.", "The crystal comes out as a metal with its U, which suits insulators: a U favours moments, and an order of charges or orbitals that would open a gap can be missed."]}, "run_times": {"this_property": ["HSE06 single point with band energies, 3 runs (16 atoms, 100 k-points, spin-polarised): from 84 s (bands at 17 k-points) to 99 s (bands at 10 k-points) on 16 vCPUs (Intel Xeon), summing to 4.6 min."]}}